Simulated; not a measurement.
{"material": "amorphous Al₆₇Mg₂₄Si₉ oxide", "family": "silicate glasses and oxynitrides", "design": {"base": "Al", "second": "Mg", "second_percent": 24, "third": "Si", "third_percent": 9, "fourth": null, "fourth_percent": 0, "nitrogen": 0}, "nominal_atomic_percent": {"Al": 27.63, "Mg": 9.9, "O": 58.76, "Si": 3.71}, "method": "One cell of this glass, which learned potentials quenched from the melt and DFT then relaxed. One cell's values scatter about the glass's. Springs kept the hot anions from pairing. So fast a quench leaves more disorder than a real glass has, and the composition may really crystallise or unmix. VASP then calculated the cells in r²SCAN+rVV10 at one k-point, without spin. A cell counts as relaxed if no force is over 0.15 eV/Å. A learned potential proposes how the ions follow a strain or a field, and directions in which it slides are pinned. That can leave one cell's modulus a fifth too high. The moduli are Voigt's averages, an upper bound. Neighbours are counted within 1.32 times the cation's usual distance to its three nearest anions, and their means are over the cations. The mean bond length averages each kind of bond's median. The formation energy is from the elements' crystals and molecules, whose runs had their own cutoff and k-meshes, with no correction. The electrons' responses are plain r²SCAN's. The spectrum is of independent electrons on a finer mesh, with the empty bands raised by HSE06's shift. Tauc's line is fitted where α is 30,000 to 200,000 per cm, and no gap is given where it ends well below the cells' lowest transitions. The index is at 633 nm, from ε∞ in a finite field, with that spectrum's dispersion.", "check_against_measurements": {"summary": "Against measurements on dense films and bulk glasses of oxides and oxynitrides, this method's mean error, and its root-mean-square error in a change, were: density 1% low and 5% (45 cases); Young's modulus 18% low and 21% (29 cases); index 1% high and 3% (34 cases); dielectric constant κ 3% low and 37% (76 cases); Tauc gap 13% low and 23% (31 cases, and 1 with no value). Over amorphous materials of all sorts, they were 1% high and 2% for 50 bond lengths, and 1% high and 13% for 53 coordination numbers. No formation energy or thermal conductivity was compared.", "properties": {"density": {"bar": "met", "least_change_taken_as_resolved": "12%"}, "Young's modulus": {"bar": "missed, with an error in a change of 21% (23% among films), against a bar of 11% and 64% for predicting no change", "least_change_taken_as_resolved": "26%"}, "refractive index": {"bar": "missed, with an error in a change of 4.1% among films, against a bar of 3.5% and 19% for predicting no change", "least_change_taken_as_resolved": "7%"}, "dielectric constant κ": {"bar": "missed, with an error in a change of 37% (45% among films), against a bar of 15% and 90% for predicting no change", "least_change_taken_as_resolved": "57%"}, "Tauc gap": {"bar": "missed, with an error in a change of 23%, against a bar of 9% and 39% for predicting no change", "least_change_taken_as_resolved": "26%"}, "mean bond length": {"bar": "missed, with an error in a change of 2.7% among films, against a bar of 2% and 22% for predicting no change", "least_change_taken_as_resolved": "4%"}, "mean coordination number": {"bar": "missed, with an error in a change of 13% (15% among films), against a bar of 10% and 69% for predicting no change", "least_change_taken_as_resolved": "17%"}}}, "atoms_in_the_cell": {"Al": 28, "Mg": 10, "O": 60, "Si": 4}, "density_g_per_cm3": 3.038, "youngs_modulus_gpa": 154.487, "mean_coordination": 4.738, "mean_bond_length_angstrom": 1.868, "formation_energy_ev_per_atom": -3.139, "bulk_modulus_gpa": 109.72, "shear_modulus_gpa": 61.046, "failures": [], "structure_from_the_learned_potential": {"cubic_cell_side_angstrom": 10.434, "positions_angstrom": {"Al": [[3.309, 0.324, 9.373], [0.682, 2.601, 9.366], [2.89, 4.916, 2.073], [8.886, 7.706, 4.427], [9.463, 3.358, 6.824], [3.929, 9.427, 6.644], [3.005, 6.549, 8.591], [6.038, 5.564, 5.333], [1.436, 1.423, 5.8], [9.618, 7.39, 1.818], [6.335, 2.63, 5.524], [3.463, 6.471, 4.906], [1.208, 7.961, 9.791], [1.302, 7.393, 6.336], [4.708, 4.433, 7.664], [4.226, 7.195, 0.387], [4.596, 9.76, 1.565], [5.979, 8.469, 5.145], [3.505, 3.375, 4.799], [8.569, 0.903, 5.687], [5.376, 0.742, 3.858], [0.343, 10.227, 3.287], [2.853, 10.209, 4.258], [2.078, 7.825, 2.355], [8.842, 6.093, 6.572], [8.755, 8.905, 8.186], [6.153, 1.346, 0.765], [6.243, 7.198, 8.1]], "Mg": [[0.722, 5.097, 3.981], [1.621, 4.444, 6.835], [7.971, 9.874, 2.773], [0.595, 0.02, 10.251], [6.945, 3.22, 8.283], [8.446, 4.787, 4.012], [6.372, 10.365, 8.026], [2.365, 1.943, 2.178], [9.555, 1.944, 2.316], [8.403, 5.35, 9.528]], "O": [[9.69, 8.796, 3.153], [4.585, 7.263, 8.985], [2.247, 9.4, 9.71], [7.92, 2.44, 6.576], [6.84, 1.002, 4.895], [5.215, 4.085, 9.366], [2.874, 6.449, 3.189], [7.738, 6.37, 5.203], [5.78, 2.979, 1.223], [3.477, 8.419, 1.548], [10.204, 1.685, 6.219], [9.455, 5.814, 0.679], [6.944, 6.626, 9.833], [5.447, 3.006, 7.014], [4.65, 9.742, 4.852], [5.852, 5.727, 7.151], [4.357, 0.035, 7.995], [1.748, 8.982, 3.649], [8.116, 7.319, 7.686], [0.369, 3.602, 8.01], [8.463, 4.74, 7.657], [6.902, 1.373, 9.401], [4.585, 0.509, 0.228], [3.728, 0.432, 2.811], [3.067, 7.87, 6.159], [0.328, 3.333, 0.48], [8.084, 1.319, 1.133], [6.763, 4.097, 4.639], [9.846, 4.616, 5.556], [5.636, 8.354, 0.811], [9.563, 3.845, 2.659], [4.767, 2.241, 4.507], [1.155, 5.303, 1.962], [0.596, 0.687, 1.722], [2.475, 10.401, 6.052], [0.741, 7.948, 1.173], [8.178, 8.282, 1.254], [9.755, 1.348, 9.442], [7.444, 8.781, 4.32], [3.235, 3.471, 0.94], [8.194, 3.45, 9.863], [2.357, 2.875, 6.009], [9.484, 6.385, 3.317], [4.509, 5.514, 1.157], [2.011, 1.51, 9.464], [1.761, 5.906, 5.475], [1.394, 7.158, 8.082], [6.116, 0.171, 2.278], [2.522, 6.692, 10.272], [8.27, 10.141, 7.023], [7.257, 9.094, 9.296], [5.723, 8.588, 6.901], [4.243, 4.88, 5.334], [10.117, 8.852, 9.286], [10.012, 7.521, 5.898], [9.25, 0.721, 3.884], [2.531, 3.703, 3.384], [1.522, 1.043, 4.054], [5.196, 7.003, 4.633], [3.105, 4.994, 7.9]], "Si": [[8.361, 1.876, 10.047], [4.742, 3.968, 0.484], [7.068, 8.071, 0.123], [10.286, 4.581, 1.361]]}}, "structure_relaxed_by_dft": {"cubic_cell_side_angstrom": 10.421, "positions_angstrom": {"Al": [[3.311, 0.325, 9.358], [0.684, 2.6, 9.356], [2.883, 4.913, 2.067], [8.878, 7.703, 4.424], [9.451, 3.352, 6.814], [3.925, 9.41, 6.64], [2.999, 6.525, 8.592], [6.026, 5.554, 5.32], [1.434, 1.418, 5.803], [9.605, 7.39, 1.813], [6.327, 2.621, 5.513], [3.459, 6.464, 4.897], [1.205, 7.95, 9.782], [1.303, 7.383, 6.325], [4.703, 4.414, 7.652], [4.222, 7.191, 0.39], [4.583, 9.748, 1.563], [5.975, 8.454, 5.134], [3.501, 3.369, 4.788], [8.56, 0.902, 5.68], [5.368, 0.736, 3.849], [0.347, 10.216, 3.283], [2.851, 10.195, 4.262], [2.072, 7.811, 2.359], [8.828, 6.087, 6.569], [8.744, 8.895, 8.175], [6.141, 1.339, 0.765], [6.23, 7.181, 8.084]], "Mg": [[0.715, 5.089, 3.977], [1.617, 4.439, 6.83], [7.964, 9.865, 2.771], [0.601, 0.019, 10.231], [6.942, 3.225, 8.269], [8.432, 4.796, 4.007], [6.374, 10.362, 8.004], [2.359, 1.938, 2.172], [9.544, 1.943, 2.326], [8.389, 5.35, 9.516]], "O": [[9.68, 8.79, 3.149], [4.576, 7.246, 8.97], [2.252, 9.385, 9.688], [7.909, 2.438, 6.566], [6.833, 0.997, 4.887], [5.223, 4.078, 9.353], [2.87, 6.437, 3.187], [7.725, 6.365, 5.199], [5.762, 2.97, 1.234], [3.47, 8.405, 1.556], [10.19, 1.682, 6.217], [9.441, 5.82, 0.677], [6.932, 6.623, 9.819], [5.439, 2.988, 7.002], [4.646, 9.728, 4.851], [5.847, 5.707, 7.136], [4.363, 0.03, 7.984], [1.74, 8.969, 3.652], [8.104, 7.31, 7.68], [0.366, 3.6, 8.001], [8.45, 4.73, 7.648], [6.892, 1.375, 9.392], [4.573, 0.515, 0.231], [3.723, 0.427, 2.813], [3.065, 7.861, 6.137], [0.324, 3.332, 0.479], [8.075, 1.319, 1.14], [6.752, 4.089, 4.628], [9.831, 4.61, 5.545], [5.622, 8.357, 0.8], [9.553, 3.846, 2.664], [4.761, 2.234, 4.5], [1.151, 5.304, 1.962], [0.595, 0.684, 1.718], [2.467, 10.384, 6.056], [0.741, 7.951, 1.172], [8.163, 8.279, 1.259], [9.746, 1.35, 9.429], [7.437, 8.77, 4.308], [3.22, 3.477, 0.919], [8.182, 3.454, 9.86], [2.35, 2.874, 5.995], [9.471, 6.383, 3.311], [4.512, 5.51, 1.161], [2.014, 1.509, 9.452], [1.758, 5.894, 5.469], [1.397, 7.143, 8.073], [6.109, 0.162, 2.274], [2.517, 6.68, 10.271], [8.264, 10.126, 7.009], [7.254, 9.097, 9.281], [5.717, 8.567, 6.891], [4.234, 4.873, 5.325], [10.105, 8.835, 9.274], [10.003, 7.515, 5.889], [9.241, 0.72, 3.89], [2.53, 3.692, 3.37], [1.521, 1.043, 4.054], [5.19, 6.992, 4.616], [3.101, 4.972, 7.898]], "Si": [[8.352, 1.878, 10.039], [4.738, 3.964, 0.481], [7.059, 8.071, 0.119], [10.269, 4.581, 1.358]]}}, "run_times": ["melt and quench on the learned potential PET-MAD-S 1.6 (with VASP's single points, to correct its pressure), 6 runs (99 to 102 atoms): 6,591 to 8,798 s each on 4 vCPUs (AMD EPYC).", "r²SCAN+rVV10 relaxation in VASP, 6 runs (99 to 102 atoms): 262 to 498 s each on 16 vCPUs (AMD EPYC).", "r²SCAN response to a field in VASP, 4 runs (99 to 102 atoms): 546 to 720 s each on 16 vCPUs (AMD EPYC).", "r²SCAN+rVV10 force constants in VASP, 4 runs (99 to 102 atoms): 366 to 611 s each on 16 vCPUs (AMD EPYC, Intel Xeon).", "r²SCAN+rVV10 elastic constants in VASP, 6 runs (99 to 102 atoms): 682 to 963 s each on 16 vCPUs (AMD EPYC, Intel Xeon).", "HSE06 levels in VASP, 4 runs (99 to 102 atoms): 93 to 1,022 s each on 16 vCPUs (AMD EPYC, Intel Xeon).", "r²SCAN optical spectrum in VASP, 4 runs (99 to 102 atoms): 429 to 587 s each on 16 vCPUs (AMD EPYC)."]}